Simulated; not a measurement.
{"formula": "Na2NiRhO4", "space_group": "P2/m", "property": "orbital make-up of the electronic states", "method": {"name": "r²SCAN+U (U = 2.4 eV on Ni), with Löwdin's projections of the states", "program": "our DFT code", "known_error": "In our tests on eleven compounds of Cr to Ni, VASP's U, which acts on other orbitals than our DFT code's, gave the d states 1 to 9 points more of the valence edge, in one made the lowest empty state another band's, and moved the d states' centre up by up to 0.4 eV and the anion's p down by up to 0.6 in the five where those were compared, while another choice of orbitals often changes a share by 10 to 60% of itself."}, "notes": ["Our DFT code projects the states on free atoms' orbitals, made orthogonal by Löwdin's method, and our own script averages over energy, so counts and shares are approximate.", "A shell's centre is the mean energy of the middle 80% of its filled states, over all its element's atoms, and its marks are the means around their 10% and 90% points. Its count includes its share of the bonds, so a formally empty shell has one too.", "What a shell has below the lowest energy that is counted, as in the 2s bands of N, O and F, is left out, so its count can be short.", "Energies are from the Fermi level, and states are counted down to −12 eV. A shell may have gaps between its marks, so its centre is a mean and needn't be a level. Weight in a distant band can pull a mark far out, and the centre too.", "The U lowers the filled states of the shell that it acts on and raises the empty ones, so these figures depend on its size.", "Densities of states are of both spins, and are converged to about 5%, except beside narrow peaks and in dips. Those at the Fermi level are averaged over about 0.1 eV, so beside a steep edge they take in its tail.", "The rest of the states lies in shells that aren't named, such as most elements' outer s, or in no orbital, as between the atoms. Most metals' empty p shells aren't projected on, so their neighbours' counts and shares take in part of that weight.", "The remaining notes are on the crystal's structure and ground state.", "r²SCAN+U can choose the wrong magnetic order, or give one to a crystal that really has none."], "caution": "The crystal's structure or ground state is in some doubt; see the notes after the results.", "values": {"filled_shells": {"Ni 3d": {"electrons_per_atom": 8.2, "centre_eV": -3.35, "lower_mark_eV": -5.9, "upper_mark_eV": -1.6}, "Rh 4d": {"electrons_per_atom": 7.1, "centre_eV": -3.08, "lower_mark_eV": -6.2, "upper_mark_eV": -0.5}, "O 2p": {"electrons_per_atom": 5.1, "centre_eV": -3.73, "lower_mark_eV": -6.0, "upper_mark_eV": -1.2}}, "states_at_the_fermi_level_per_eV_per_atom": 0.34, "mean_states_per_eV_per_atom_in_ranges_from_the_fermi_level": {"−1.5 to 0 eV": 0.54, "−0.3 to 0 eV": 0.31, "0 to 0.3 eV": 0.31, "0 to 1.5 eV": 0.083}, "shares_at_the_fermi_level_percent": {"Rh 4d": 50, "O 2p": 41, "Ni 3d": 5, "the rest": 4}, "states_at_the_fermi_level_per_eV_per_atom_of_its_element": {"Ni 3d": 0.14, "Rh 4d": 1.37, "O 2p": 0.28}}, "structure": {"cell": {"a": 5.29, "b": 3.05, "c": 5.491, "beta": 109.19}, "sites": [["Na", "1a", 0, 0, 0], ["Na", "1e", 0.5, 0.5, 0], ["Ni", "1f", 0, 0.5, 0.5], ["Rh", "1g", 0.5, 0, 0.5], ["O", "2m", 0.2397, 0, 0.6942], ["O", "2n", 0.2733, 0.5, 0.2924]], "relaxed_in": "r²SCAN+U (U = 2.4 eV on Ni)", "starting_structure": "a calculated one from the Alexandria database"}, "ground_state": {"method": "r²SCAN+U", "program": "our DFT code", "energy_above_hull_meV_per_atom": 0, "magnetic_order": "ferrimagnetic"}, "notes_on_the_results": {"notes": ["Within 1.5 eV of the Fermi level the density of states, per eV and atom and averaged over about 0.1 eV, is highest (0.87) at −0.85 eV. It stays above half of that from −1.38 to −0.48 eV. Within 1.5 eV of the Fermi level it is lowest (0.000) at +1.30 eV.", "The remaining notes are on the crystal's structure and ground state.", "The electrons with a U may settle in several states, and this is the lowest that a search found in this cell.", "The crystal comes out as a metal with its U, which suits insulators: a U favours moments, and an order of charges or orbitals that would open a gap can be missed.", "The ground state leaves out spin–orbit coupling, which is strong on Rh, and can change or remove the moments, and with them the order and any gap."]}, "run_times": {"this_property": ["Our DFT code, r²SCAN+U single point with density of states (8 atoms, 588 k-points, 3,549-point k-mesh for the density of states, spin-polarised): 31 s on 16 vCPUs (AMD EPYC)."]}}